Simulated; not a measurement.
{"series": "added X (20.4 per nm², or 3/2 for each (1×1) cell of the unreconstructed face), on bare Ir(100)", "what_changes": "the halogen X", "about": "These values are gathered from the members' own records, and the series may have further members that aren't given here. A pair of members is compared in the methods that have both. The methods disagree on it if two put it in opposite orders, each by more than any stated margin, and it's otherwise too close to tell if one is within that margin. Signs are counted likewise. A percentage is null where the mean size is within the margin. Agreement between methods doesn't show that they're right.", "quantities": [{"quantity": "the mean energy of 1/2 X₂(g) → X(surface), in eV", "methods_and_checks": ["r²SCAN+rVV10, on the lowest structures that a search on learned potentials and DFT's relaxations found. A mean or a change counts from the starting surface. RPBE and rev-vdW-DF2 are single points on the r²SCAN+rVV10 structures and lattice, and of those only rev-vdW-DF2 has dispersion. The cell keeps the untreated lattice, so a modified layer can be strained. Energies have no zero-point, thermal or spin–orbit terms, and none is a barrier. Against measurements, r²SCAN+rVV10 overbound atoms on metals by a mean 12% of their bonds (28% for halogens), where RPBE erred by 5%, and its shifts of levels were off by 38%. Both missed our marks."], "members": [{"member": "F", "note": "Back bonds broken in the cell: 16. Added atoms that lie beneath a neighbour: 3. Atoms other than H, N, O, S and halogens that lie over 1.2 Å from the starting places that they best match: 2 Ir (up to 4.5 Å; 2 lifted by over 1.5 Å, and at most 3.8).", "r²SCAN+rVV10": -2.44, "RPBE": -1.93, "rev-vdW-DF2": -2.2}, {"member": "Cl", "note": "Back bonds broken in the cell: 32. Added atoms that lie beneath a neighbour: 12. Atoms other than H, N, O, S and halogens that lie over 1.2 Å from the starting places that they best match: 4 Ir (up to 4.2 Å; 4 lifted by over 1.5 Å, and at most 3.5). Its own record lists a doubt.", "r²SCAN+rVV10": -1.22, "RPBE": -0.63, "rev-vdW-DF2": -1.06}], "agreement": {"margin": 0.03, "all methods": {"on_each_member's_sign": {"agree": 2, "disagree": 0}, "on_each_pair's_order": {"agree": 1, "disagree": 0}}, "RPBE against r²SCAN+rVV10": {"on_each_member's_sign": {"agree": 2, "disagree": 0}, "on_each_pair's_order": {"agree": 1, "disagree": 0}, "mean_difference": 0.55, "mean_absolute_difference_as_percent_of_the_mean_size": 30.1, "mean_absolute_difference_in_changes_between_members_as_percent_of_their_mean_size": 6.6}, "rev-vdW-DF2 against r²SCAN+rVV10": {"on_each_member's_sign": {"agree": 2, "disagree": 0}, "on_each_pair's_order": {"agree": 1, "disagree": 0}, "mean_difference": 0.2, "mean_absolute_difference_as_percent_of_the_mean_size": 10.9, "mean_absolute_difference_in_changes_between_members_as_percent_of_their_mean_size": 6.6}}}, {"quantity": "the change of the work function, in eV", "methods_and_checks": ["r²SCAN+rVV10, on the lowest structures that a search on learned potentials and DFT's relaxations found. A mean or a change counts from the starting surface. RPBE and rev-vdW-DF2 are single points on the r²SCAN+rVV10 structures and lattice, and of those only rev-vdW-DF2 has dispersion. The cell keeps the untreated lattice, so a modified layer can be strained. Energies have no zero-point, thermal or spin–orbit terms, and none is a barrier. Against measurements, r²SCAN+rVV10 overbound atoms on metals by a mean 12% of their bonds (28% for halogens), where RPBE erred by 5%, and its shifts of levels were off by 38%. Both missed our marks. A rebuilt layer's shift of levels depends on the structure that its search ended in, which all the methods share. In 76 such layers a second search moved it by a mean 22% (0.24 eV) in r²SCAN+rVV10, and by up to 2 eV, with a change of sign. It moved 78 plain overlayers' shifts by a mean 4%, and seven of those by 0.05 to 0.5 eV."], "members": [{"member": "F", "r²SCAN+rVV10": 2.16, "RPBE": 2.13, "rev-vdW-DF2": 2.09}, {"member": "Cl", "note": "Its own record lists a doubt.", "r²SCAN+rVV10": 1.63, "RPBE": 1.6, "rev-vdW-DF2": 1.44}], "agreement": {"margin": 0.03, "all methods": {"on_each_member's_sign": {"agree": 2, "disagree": 0}, "on_each_pair's_order": {"agree": 1, "disagree": 0}}, "RPBE against r²SCAN+rVV10": {"on_each_member's_sign": {"agree": 2, "disagree": 0}, "on_each_pair's_order": {"agree": 1, "disagree": 0}, "mean_difference": -0.03, "mean_absolute_difference_as_percent_of_the_mean_size": 1.6, "mean_absolute_difference_in_changes_between_members_as_percent_of_their_mean_size": 0.0}, "rev-vdW-DF2 against r²SCAN+rVV10": {"on_each_member's_sign": {"agree": 2, "disagree": 0}, "on_each_pair's_order": {"agree": 1, "disagree": 0}, "mean_difference": -0.13, "mean_absolute_difference_as_percent_of_the_mean_size": 6.9, "mean_absolute_difference_in_changes_between_members_as_percent_of_their_mean_size": 22.6}}}]}